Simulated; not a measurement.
{"step": "AlCl3* → AlCl2* + Cl*", "covered_by": "(EtCp)*, 5 in the cell, or 3.0 a nm²", "abbreviations": {"EtCp": "ethylcyclopentadienyl, C7H9"}, "face": "NiAl(110)", "about": "Part of a network of reactions for the thermal atomic layer deposition of NiAl on itself. The slab was cut from the crystal at rev-vdW-DF2's lattice (a = 2.881 Å), and is 6.2 Å thick, with its lowest 50% of atoms held and Al and Ni outermost. In rev-vdW-DF2 it had the lowest surface energy of 8 endings of 5 low-index faces that aren't polar, each in its smallest cell, at chemical potentials midway between those of the film's equilibria with its two neighbouring solids. In rev-vdW-DF2's tests of this slab with Cl, CO and an adatom, a finer k-mesh than the energies' moved an energy of adsorption by up to 0.02 eV (1.2%), a wider cell (where the site was the same) by 0.01 eV (1.1%), and more held layers by 0.04 eV (2.9%), where the percentages are of those energies' mean size.", "method": "Plane-wave PAW DFT in our DFT code. rev-vdW-DF2 made the structures and vibrations, from starts that learned potentials proposed, and r²SCAN+rVV10, optB88-vdW and RPBE are single points on those structures. optB88-vdW is close kin to rev-vdW-DF2, so their agreement shows little. RPBE has no dispersion, so it binds large fragments too weakly, to the slab and to each other. A star marks what is adsorbed. Energies are electronic, with no zero-point energy unless they say so. PET-MAD ran with D3 dispersion. The slab is Al56Ni56, with its lowest 56 atoms held, in a cell of 1.64 nm² by 27.5 Å, with a dipole correction. Its k-mesh is 2×2 shifted for structures and 3×3 for energies, which are extrapolated from a Gaussian smearing of 0.2 eV. Each energy had a search for lower electronic states. rev-vdW-DF2's also tested for a magnet, and the other methods have spin only where it found one. In a bond or a structure the slab's atoms are marked (s) and the layer's (l), and z is from the slab's highest atom under the layer alone. Atoms count as bonded within 1.22 times the sum of their covalent radii plus 0.1 Å, and hollows of different stacking aren't told apart. Wavenumbers are with the slab held still, so by the reduced mass the stretch of a bond to one of its atoms is too low, by up to about half where that atom is much the lighter. The layer is held still too, so the stretch of a heavy atom's bond to one of its light atoms can be several times too low. The layer's copies are spectators, and whatever the equation names is added to them. Every structure has that same count, which stay whole on the slab but are arranged anew, and its energy is taken against the layer alone, as its own search arranged it, which needn't be the lowest way. What is added can squeeze the spectators into the rest of a small cell, which can cost more than on a wide face at this coverage. Only a metal atom that is added, bare or in a complex, may bond to spectators, and not if one of its ligands is their like. Any other bond to one counts as another species, and so as another step. Whether such a layer would form, or last at a process's temperature, isn't tested here. Each reactant and product is at its lowest found, in a cell of its own with the whole layer. But AlCl3* was sought by landing the free molecule, so a lower form may lie behind a barrier. A path may pass through such a form, and the values still count from the given one.", "the_layer_alone_in_rev-vdW-DF2": {"copies_by_their_bonds": {"C to 1 Al; C to 1 Al and 1 Ni; C to 1 Ni (×3)": 1, "C to 1 Al; C to 1 Ni": 1, "C to 1 Al": 1, "C to 1 Al; C to 1 Al and 1 Ni (×2); C to 1 Ni (×2)": 1, "C to 1 Al (×2); C to 1 Ni": 1}}, "search": "The learned potential PET-MAD began 18 scans and 40 guesses with the bonds half made, tried tops in 64 further arrangements of the spectators, and refined the lowest. DFT tried 2 of its lowest paths, and a lower one may exist. Moves between sites, of the spectators too, are taken to be faster than the step.", "known_errors": ["Against 15 barriers of small molecules on Ru, Rh, Ir and NiAl, derived from measurements (three are those of functionals that match molecular beams, one of them RPBE), the mean absolute error was 0.41 eV (46% of the mean size) in rev-vdW-DF2, 0.50 (55%) in r²SCAN+rVV10, 0.35 (39%) in optB88-vdW and 0.16 (18%) in RPBE. On average rev-vdW-DF2 put the 7 from the gas 0.56 eV (77%) too low, the 5 splittings on the surface 0.29 eV (31%) too low and the 3 recombinations 0.28 eV (22%) too high. In rev-vdW-DF2, 29 differences between them of over 0.2 eV (0.87 on average) were 58% off, and 86% had the right sign. So rev-vdW-DF2 missed our pass mark (0.2 eV and 25%, with differences under 50% off and 85% right in sign). RPBE met it. Trends between faces are barely tested. No measured case had a halogen, a precursor or a large ligand, or was on Mo or a silicide.", "In all 26 whole reactions that were checked against tabulated enthalpies (of metal halides, carbonyls and RuO₄), all four methods put the way from the gaseous precursor to the film too far uphill, by a mean 1.6 to 1.9 eV a molecule (47% to 57% of the mean size). Their spread doesn't show this error, and how it's shared among the steps is unknown.", "That check is of clean faces. Among spectators only two values were checked, water's binding among O on Ru and CO's barrier to burning among O on Rh (with 0.44 of a layer, against the measured 0.5), and the mean absolute error was 0.18 eV (20% of the mean size) in rev-vdW-DF2, 0.33 (37%) in r²SCAN+rVV10, 0.18 (21%) in optB88-vdW and 0.27 (30%) in RPBE. These are too few for a pass.", "A lower arrangement may exist. A fragment that is no step's reactant has seldom had such a start.", "Of 161 random states and tops on covered faces, a search twice as long from another seed found one lower by over 0.1 eV for 29 (18%), by 1.12 eV at most, and only a higher one for 25. It found one for 1 of the 2 that had none.", "In 14 random cases with no spin in the narrower cells, VASP's r²SCAN+rVV10 gave the saddles' heights over their two ends within 0.008 eV of this program's on average (1.0% of their mean size), and 0.04 eV at worst."], "outcome": "The top is a saddle that was converged on DFT's forces, with a negative curvature along its mode. DFT relaxations from its two sides gave the structures before and after it. Those could stop at 0.05 eV/Å, so either may be a shelf and no true minimum.", "top_above_the_reactants_eV": {"covered": {"rev-vdW-DF2": 0.53, "r²SCAN+rVV10": 0.61, "optB88-vdW": 0.52, "RPBE": 0.37, "range": "0.24 eV, 47% of their mean size (0.09 eV without RPBE)"}, "clean": {"rev-vdW-DF2": 0.35, "r²SCAN+rVV10": 0.31, "optB88-vdW": 0.4, "RPBE": 0.47}}, "top_above_the_free_molecule_eV": {"covered": {"rev-vdW-DF2": -0.9, "r²SCAN+rVV10": -1.11, "optB88-vdW": -0.96, "RPBE": 0.21, "range": "1.32 eV, 166% of their mean size (0.21 eV without RPBE)", "signs": "differ, but only by RPBE's"}, "clean": {"rev-vdW-DF2": -1.34, "r²SCAN+rVV10": -1.52, "optB88-vdW": -1.33, "RPBE": -0.32}}, "rise_of_the_top_from_the_clean_face_eV": {"rev-vdW-DF2": 0.44, "r²SCAN+rVV10": 0.4, "optB88-vdW": 0.37, "RPBE": 0.53, "range": "0.16 eV, 37% of their mean size (0.07 eV without RPBE)", "signs": "agree"}, "rates": {"about": "By transition-state theory, at kT/h over the highest in free energy of the top and the two sides, with no tunnelling, diffusion or count of equivalent paths. Where two fragments meet, a constant is per site, and is to be multiplied by both coverages. The adsorbate's atoms vibrate harmonically on a rigid slab, with imaginary modes and those under 50 cm⁻¹ raised to that, which understates the entropy of what is loosely bound. They leave out the layer's own vibrations and the entropy of its arrangements. The products apart have no energy here, so no rise to them is counted.", "°C": [200, 300, 400], "forward": {"rev-vdW-DF2_zero_point_change_to_the_top_eV": -0.02, "rev-vdW-DF2_prefactor_over_the_top_at_300_°C_per_s": "2.4e+12", "log10_rate_constant_per_s": {"rev-vdW-DF2": [6.9, 7.9, 8.6], "r²SCAN+rVV10": [6.1, 7.3, 8.0], "optB88-vdW": [7.0, 8.0, 8.7], "RPBE": [8.6, 9.3, 9.8], "range": [2.5, 2.0, 1.8], "range_without_RPBE": [0.9, 0.7, 0.7]}}, "from_the_gas": {"about": "Of an ideal gas that is trapped at every collision, and then either leaves or takes this step, on 15 sites a nm². It assumes a free way to where the path begins, which may be a ready hole in the layer, so the real chance may be orders of magnitude lower.", "collisions_per_site_and_s_at_10_Pa": [7000.0, 6400.0, 5900.0], "log10_chance_per_collision_if_the_way_in_is_free": {"rev-vdW-DF2": [0.0, 0.0, 0.0], "r²SCAN+rVV10": [0.0, 0.0, 0.0], "optB88-vdW": [0.0, 0.0, 0.0], "RPBE": [-7.0, -6.4, -6.0], "range": [7.0, 6.4, 6.0], "range_without_RPBE": [0.0, 0.0, 0.0]}}}, "in_rev-vdW-DF2": {"apart": {"AlCl3*": "it lies clear of the slab; Al to a spectator's C"}, "along_the_path": {"before": {"eV_against_the_top_on_the_structures_mesh": -0.11, "parting_Al1–Cl2_Å": 2.36, "bonded": "Al to 1 Al and 1 Ni; Cl to 1 Al"}, "top": {"eV_against_the_top_on_the_structures_mesh": 0.0, "parting_Al1–Cl2_Å": 2.96, "bonded": "Al to 1 Al and 1 Ni; Cl to 1 Al"}, "after": {"eV_against_the_top_on_the_structures_mesh": -0.09, "parting_Al1–Cl2_Å": 3.6, "bonded": "Al to 1 Al and 1 Ni; Cl to 1 Al and 2 Ni"}}, "at_the_top": {"bonds_to_the_slab_Å": {"Al1–Ni(s)": [2.28], "Al1–Al(s)": [2.98], "Cl2–Al(s)": [2.31]}, "own_bonds_Å": {"Al1–Cl3": 2.16, "Al1–Cl4": 2.18}, "bader_charge_e": -0.4, "bader_charges_e": {"Al1": 2.0, "Cl2": -0.77, "Cl3": -0.81, "Cl4": -0.82}, "work_function_eV": {"the_layer_alone": 3.74, "with_it": 4.06}, "wavenumbers_cm-1": "60i 53 78 82 83 121 124 164 219 236 447 453", "to_the_nearest_spectators_Å": ["Cl4–H(l) 2.50", "Cl3–H(l) 2.57", "Cl3–H(l) 2.66"], "structure_Å": "Al1 0.00 0.00 1.89; Cl2 -2.52 1.55 1.82; Cl3 0.41 1.66 3.21; Cl4 -0.43 -1.63 3.28; Al(s) -1.93 0.73 -0.26; Ni(s) 0.41 -0.08 -0.35; H(l) -0.23 -3.80 2.05; H(l) 2.66 2.58 2.38; H(l) 2.53 1.22 4.76"}}, "notes": ["AlCl3* is bound differently on the clean face (Al to 2 Al and 1 Ni; Cl to 1 Al (×2)), so the two faces' values are of unlike states.", "Some of the clean face's values are from a cell of another width."], "doubts": ["The barrier to getting through the layer from the gas has no estimate here, and may be what limits this step."], "run_times": ["a search for a fragment's layers with the learned potential PET-MAD (256 atoms): 5,318 s on 16 vCPUs (AMD EPYC).", "anneals by molecular dynamics, and relaxations with a learned potential, and not DFT (192 atoms): 163 s on one shared H100.", "relaxations with a learned potential, and not DFT (192 atoms): 3 s on one shared H100.", "rev-vdW-DF2 relaxation of a slab in our DFT code, 4 runs (192 atoms): 376 to 688 s each on 16 vCPUs (AMD EPYC).", "rev-vdW-DF2 single point on a slab in our DFT code, with a search for lower electronic states, 4 runs (192 to 196 atoms): 77 to 941 s each on 16 vCPUs (AMD EPYC).", "a search for a fragment's poses with the learned potential PET-MAD (116 atoms): 1,309 s on 16 vCPUs (Intel Xeon).", "a search for a step's saddles with the learned potential PET-MAD, 2 runs (116 to 196 atoms): 1,038 to 3,009 s each on 16 vCPUs (AMD EPYC, Intel Xeon).", "a search for a fragment's poses among spectators with the learned potential PET-MAD (196 atoms): 2,635 s on 16 vCPUs (AMD EPYC).", "rev-vdW-DF2 search for a saddle and its ends in our DFT code, with the learned potential PET-MAD choosing the steps (196 atoms): 1,146 s on 16 vCPUs (AMD EPYC).", "r²SCAN+rVV10 single point on a slab in our DFT code, with a search for lower electronic states, 2 runs (192 to 196 atoms): 382 to 755 s each on 16 vCPUs (AMD EPYC, Intel Xeon).", "optB88-vdW single point on a slab in our DFT code, with a search for lower electronic states, 2 runs (192 to 196 atoms): 108 to 152 s each on 16 vCPUs (AMD EPYC, Intel Xeon).", "RPBE single point on a slab in our DFT code, with a search for lower electronic states, 2 runs (192 to 196 atoms): 93 to 153 s each on 16 vCPUs (AMD EPYC).", "rev-vdW-DF2 force constants of an adsorbate by finite differences in our DFT code (196 atoms): 2,466 s on 16 vCPUs (Intel Xeon)."]}